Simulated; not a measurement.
{"formula": "SrTiO3", "space_group": "Imma", "property": "infrared spectrum", "method": {"name": "r²SCAN, from the harmonic vibrations at Γ and the Born charges", "program": "dft", "known_error": "In our tests of r²SCAN on 200 measured infrared and Raman lines of 41 crystals, half of the frequencies were within 1.6% and nine in ten within 7%, soft ones worst, but no intensity was compared with a measurement."}, "notes": ["By symmetry, the optical modes are 3Ag + 2B1g + 3B2g + 4B3g, seen in Raman spectra alone; 5B1u + 4B2u + 4B3u, seen in infrared spectra alone; and 2Au, seen in neither.", "Only a few kinds of bond are examined in naming a mode's motion, so it may also stretch others.", "The lines are at their harmonic, transverse frequencies, and a negative one is imaginary. Stability away from Γ wasn't calculated. Intensities are areas, averaged over directions and for a mole of the formula as it's written. A relative one has the largest as 100, and is null where symmetry forbids the line. Brackets give the direction of the field that is absorbed. Only the main shares of the kinetic energy are given.", "The remaining notes are on the crystal's structure and ground state.", "The gap in r²SCAN is typically 20 to 30% too narrow, by our tests."], "caution": "Some of these results are doubtful; see the notes after them.", "structure": {"cell": {"a": 5.522, "b": 7.805, "c": 5.53}, "sites": [["Sr", "4e", 0, 0.25, 0.5003], ["Ti", "4a", 0, 0, 0], ["O", "4e", 0, 0.25, 0.0228], ["O", "8g", 0.25, 0.5115, 0.25]], "relaxed_in": "r²SCAN", "starting_structure": "a calculated one from the Open Quantum Materials Database"}, "values": {"infrared_active_lines": 13, "strongest_line_cm-1": null, "as_calculated_for_the_unstable_structure": {"strongest_line_cm-1": null, "its_intensity_km_per_mol": null, "total_intensity_km_per_mol": 10624, "highest_polar_longitudinal_frequency_cm-1": 768, "lines": [{"frequency_cm-1": -91, "symmetry": "B3u (∥ a)", "relative_intensity": 99, "raman_active": false, "kinetic_energy": "O 66%, Ti 31%", "motion": "stretches Ti–O"}, {"frequency_cm-1": -88, "symmetry": "B2u (∥ b)", "relative_intensity": 99, "raman_active": false, "kinetic_energy": "O 65%, Ti 32%", "motion": "stretches Ti–O"}, {"frequency_cm-1": -84, "symmetry": "B1u (∥ c)", "relative_intensity": 100, "raman_active": false, "kinetic_energy": "O 63%, Ti 35%", "motion": "stretches Ti–O"}, {"frequency_cm-1": 20, "symmetry": "B2g", "relative_intensity": null, "raman_active": true, "kinetic_energy": "O 100%"}, {"frequency_cm-1": 23, "symmetry": "B1g", "relative_intensity": null, "raman_active": true, "kinetic_energy": "O 100%"}, {"frequency_cm-1": 84, "symmetry": "Ag", "relative_intensity": null, "raman_active": true, "kinetic_energy": "O 99%"}, {"frequency_cm-1": 138, "symmetry": "B2g", "relative_intensity": null, "raman_active": true, "kinetic_energy": "Sr 99%"}, {"frequency_cm-1": 139, "symmetry": "B3g", "relative_intensity": null, "raman_active": true, "kinetic_energy": "Sr 100%"}, {"frequency_cm-1": 143, "symmetry": "Ag", "relative_intensity": null, "raman_active": true, "kinetic_energy": "Sr 99%"}, {"frequency_cm-1": 163, "symmetry": "B3u (∥ a)", "relative_intensity": 0, "raman_active": false, "kinetic_energy": "Sr 48%, Ti 43%"}, {"frequency_cm-1": 163, "symmetry": "B2u (∥ b)", "relative_intensity": 0, "raman_active": false, "kinetic_energy": "Sr 49%, Ti 42%"}, {"frequency_cm-1": 166, "symmetry": "B1u (∥ c)", "relative_intensity": 0, "raman_active": false, "kinetic_energy": "Sr 50%, Ti 39%"}, {"frequency_cm-1": 252, "symmetry": "B3u (∥ a)", "relative_intensity": 0, "raman_active": false, "kinetic_energy": "O 100%"}, {"frequency_cm-1": 256, "symmetry": "Au", "relative_intensity": null, "raman_active": false, "kinetic_energy": "O 100%"}, {"frequency_cm-1": 264, "symmetry": "B1u (∥ c)", "relative_intensity": 0, "raman_active": false, "kinetic_energy": "O 100%"}, {"frequency_cm-1": 432, "symmetry": "Au", "relative_intensity": null, "raman_active": false, "kinetic_energy": "Ti 100%"}, {"frequency_cm-1": 433, "symmetry": "B2u (∥ b)", "relative_intensity": 0, "raman_active": false, "kinetic_energy": "Ti 100%"}, {"frequency_cm-1": 433, "symmetry": "B1u (∥ c)", "relative_intensity": 0, "raman_active": false, "kinetic_energy": "Ti 100%"}, {"frequency_cm-1": 443, "symmetry": "B2g", "relative_intensity": null, "raman_active": true, "kinetic_energy": "O 100%"}, {"frequency_cm-1": 445, "symmetry": "B3g", "relative_intensity": null, "raman_active": true, "kinetic_energy": "O 100%"}, {"frequency_cm-1": 447, "symmetry": "Ag", "relative_intensity": null, "raman_active": true, "kinetic_energy": "O 100%"}, {"frequency_cm-1": 471, "symmetry": "B1g", "relative_intensity": null, "raman_active": true, "kinetic_energy": "O 100%", "motion": "stretches Ti–O"}, {"frequency_cm-1": 473, "symmetry": "B3g", "relative_intensity": null, "raman_active": true, "kinetic_energy": "O 100%", "motion": "stretches Ti–O"}, {"frequency_cm-1": 530, "symmetry": "B3u (∥ a)", "relative_intensity": 15, "raman_active": false, "kinetic_energy": "O 100%", "motion": "stretches Ti–O"}, {"frequency_cm-1": 531, "symmetry": "B2u (∥ b)", "relative_intensity": 15, "raman_active": false, "kinetic_energy": "O 100%", "motion": "stretches Ti–O"}, {"frequency_cm-1": 534, "symmetry": "B1u (∥ c)", "relative_intensity": 14, "raman_active": false, "kinetic_energy": "O 100%", "motion": "stretches Ti–O"}, {"frequency_cm-1": 835, "symmetry": "B3g", "relative_intensity": null, "raman_active": true, "kinetic_energy": "O 100%", "motion": "stretches Ti–O"}]}}, "measured": ["The measured highest infrared-active phonon that isn't an LO mode is 546 cm⁻¹, at room temperature, by infrared reflectivity, on a bulk crystal, for the crystal whose published structure has space group Pm-3m (Xu et al., Nature Communications, 2024).", "A measured frequency includes anharmonicity, which a harmonic one leaves out, and a mode that the measurement doesn't see can lie higher."], "ground_state": {"method": "r²SCAN", "program": "dft", "energy_above_hull_meV_per_atom": 0, "magnetic_order": "none"}, "notes_on_the_results": {"notes": ["The mode at 84i cm⁻¹ would give the strongest line if its frequency were real. The second strongest line, at 88i cm⁻¹, is 99% as strong as the strongest, so a small error could make them change places. No line or strength counts as a value, since the structure is unstable.", "The Born charges, as means over directions and each element's atoms, are 2.51 for Sr, 7.13 for Ti and −3.21 for O. A line's dipole needn't follow from the mean Born charges, since their principal values run from −5.66 to −1.98 for O.", "An imaginary frequency means that in r²SCAN the crystal would distort along that vibration. Moving the atoms along the vibration at 91i cm⁻¹ would lower the space group to Ima2.", "The remaining notes are on the crystal's structure and ground state.", "The crystal's relaxation began in space group Pnma with 20 atoms in the primitive cell, and ended within 0.03 Å of the higher symmetry of space group Imma."]}, "run_times": {"this_property": ["r²SCAN DFPT Γ-point phonons, permittivity and Born charges with their ground state (10 atoms, 5×5×5 k-mesh, further k-points of its own for the field's response): 18 s on 16 vCPUs (AMD EPYC)."]}}